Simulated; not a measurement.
{"material": "amorphous Zr₀.₉Al₀.₁O₁.₉₅ on AlGaAs₂", "family": "amorphous insulators on silicon, germanium and other cubic channels", "design": {"channel": "AlGaAs2", "host": "Zr", "guest": "Al", "share": 0.1, "nitrogen": 0}, "what": "one periodic stack of amorphous Zr₀.₉Al₀.₁O₁.₉₅ and AlGaAs₂(001), with two interfaces", "formula": "Al28Ga24Zr39As40O96", "method": "A stack is periodic, with two abrupt interfaces on AlGaAs₂(001), and has no native oxide, interlayer, hydrogen or fixed charge. Both of the channel's faces end in Al and Ga. The insulator has just enough extra anions to take the electrons of the faces' cut bonds. The channel is an unstrained, ordered cell of eight atoms, and not a random alloy. The insulator was melted and quenched between the faces by the learned potential PET-MAD, with every mass set to 25 u, under restraints that keep the channel whole, its back bonds free of anions, the anions apart and the film unpolarised. Then r²SCAN relaxed it for up to about eight steps at one k-point, with the channel's inner planes held, and lined up the two sides by the potentials at their atoms. The insulator's edges are medians over 6 cells of the glass alone, which PET-MAD quenched and r²SCAN relaxed. They are from PBE0 with 1/ε∞ of exact exchange, in one snapshot of PET-MAD's zero-point and 300 K vibrations. The channel's edges are HSE06's at r²SCAN's lattice, with the valence edge raised as spin–orbit coupling raises r²SCAN's. The code is our DFT code, but for the channel's lattice and spin–orbit shift and the glass's ε∞, which are VASP's.", "check_against_measurements": {"summary": "This method failed its check, against internal photoemission from one group on 12 channels and photoemission from seven groups on silicon. Between channels, a change in the insulator's conduction edge over the channel's valence edge was 0.68 eV off (root mean square), where 0.5 was allowed and predicting no change gives 0.70. A change of insulator was 0.69 eV off for electrons, against 0.64, and 0.87 for holes, against 0.92. Without silica, both were about twice as far off as predicting no change. Against internal photoemission, the conduction edges of insulators other than silica lay 0.5 eV too low on silicon, on average, and 0.5 eV too high on germanium. Barriers for holes were 0.7 eV too high on average, and Al₂O₃'s and HfO₂'s on silicon 0.9 to 2.3 eV too high. Nine of the alloy channels weren't compared, SiGe among them. The channel's gap, which the barrier for electrons subtracts, is unchecked, as are the density, the permittivity and the bonds.", "properties": {}}, "caveats": ["The potential feels no long-range field, and it sets where the ions near the interface end up, and so the interface's dipole. Melting eight pairs again in r²SCAN moved their mean barriers by up to 0.7 eV, and the standard errors leave that out.", "A stack has a gap if r²SCAN gives it over 0.3 eV at its one k-point. The others are averaged in, and the mean is unsound if they are the majority.", "By our own rule, a cell is partly crystallised if its cations' strongest Bragg peak is over half a perfect crystal's. Glassy ones have 0.15 to 0.4 of it, and some lie between.", "The hybrid's gaps of these glasses can miss those of real films by about 2 eV either way. Silica's is 9.9 eV against a measured 8.9 (Afanas'ev and Stesmans, 2000)."], "this_stack": {"electron_barrier_ev": 0.895, "hole_barrier_ev": 3.015, "r2scan_gap_at_one_k_point_ev": 2.046}, "mean_of_all_stacks": {"electron_barrier_ev": 0.97, "hole_barrier_ev": 2.939, "percent_with_a_gap": 100.0}, "partly_crystallised": false, "strongest_bragg_peak_of_the_cations": 0.3, "mean_atom_of_the_channel_faces": {"bonds_to_insulator_anions": 2.0, "bonds_to_insulator_cations": 0.0, "bonds_along_the_face": 0.0, "share_with_under_four_bonds": 0.062}, "largest_force_left_ev_angstrom": 0.053, "quench_ps": 13.8, "structure_from_learned_potential": {"lattice_angstrom": [[11.347, 0.0, 0.0], [0.0, 11.347, 0.0], [0.0, 0.0, 30.402]], "sites_fractional": [["Al", 0.0261, 0.0322, 0.476], ["Ga", 0.225, 0.2119, 0.4484], ["Al", 0.9808, 0.4819, 0.4716], ["Ga", 0.2695, 0.7762, 0.4658], ["Al", 0.503, 0.9392, 0.4906], ["Ga", 0.7638, 0.2841, 0.463], ["Al", 0.522, 0.5169, 0.4748], ["Ga", 0.7394, 0.7299, 0.4631], ["As", 0.1188, 0.3795, 0.4202], ["As", 0.3925, 0.1108, 0.4216], ["As", 0.1185, 0.8817, 0.4238], ["As", 0.3814, 0.6261, 0.4244], ["As", 0.6168, 0.3846, 0.4193], ["As", 0.8774, 0.1287, 0.4249], ["As", 0.6196, 0.8754, 0.4244], ["As", 0.8821, 0.6203, 0.4202], ["Al", 0.9972, 0.2494, 0.3734], ["Ga", 0.2524, 0.0005, 0.375], ["Al", 0.003, 0.7532, 0.3747], ["Ga", 0.252, 0.5034, 0.3754], ["Al", 0.4965, 0.2482, 0.3739], ["Ga", 0.7495, 0.0031, 0.3768], ["Al", 0.4997, 0.7502, 0.3747], ["Ga", 0.7496, 0.5014, 0.3732], ["As", 0.1246, 0.125, 0.3266], ["As", 0.3754, 0.375, 0.3266], ["As", 0.1246, 0.625, 0.3266], ["As", 0.3754, 0.875, 0.3266], ["As", 0.6246, 0.125, 0.3266], ["As", 0.8754, 0.375, 0.3266], ["As", 0.6246, 0.625, 0.3266], ["As", 0.8754, 0.875, 0.3266], ["Al", 0.0, 0.0, 0.2799], ["Ga", 0.25, 0.25, 0.2799], ["Al", 0.0, 0.5, 0.2799], ["Ga", 0.25, 0.75, 0.2799], ["Al", 0.5, 0.0, 0.2799], ["Ga", 0.75, 0.25, 0.2799], ["Al", 0.5, 0.5, 0.2799], ["Ga", 0.75, 0.75, 0.2799], ["As", 0.1246, 0.375, 0.2333], ["As", 0.3754, 0.125, 0.2333], ["As", 0.1246, 0.875, 0.2333], ["As", 0.3754, 0.625, 0.2333], ["As", 0.6246, 0.375, 0.2333], ["As", 0.8754, 0.125, 0.2333], ["As", 0.6246, 0.875, 0.2333], ["As", 0.8754, 0.625, 0.2333], ["Al", 0.0, 0.25, 0.1866], ["Ga", 0.25, 0.0, 0.1866], ["Al", 0.0, 0.75, 0.1866], ["Ga", 0.25, 0.5, 0.1866], ["Al", 0.5, 0.25, 0.1866], ["Ga", 0.75, 0.0, 0.1866], ["Al", 0.5, 0.75, 0.1866], ["Ga", 0.75, 0.5, 0.1866], ["As", 0.1246, 0.125, 0.14], ["As", 0.3754, 0.375, 0.14], ["As", 0.1246, 0.625, 0.14], ["As", 0.3754, 0.875, 0.14], ["As", 0.6246, 0.125, 0.14], ["As", 0.8754, 0.375, 0.14], ["As", 0.6246, 0.625, 0.14], ["As", 0.8754, 0.875, 0.14], ["Al", 0.9986, 0.0038, 0.0937], ["Ga", 0.2501, 0.2496, 0.0902], ["Al", 0.0013, 0.4994, 0.0919], ["Ga", 0.2457, 0.7544, 0.0902], ["Al", 0.4966, 0.0015, 0.0892], ["Ga", 0.7496, 0.2484, 0.0939], ["Al", 0.4908, 0.505, 0.0929], ["Ga", 0.748, 0.7518, 0.0949], ["As", 0.1221, 0.3749, 0.0419], ["As", 0.3668, 0.1264, 0.0371], ["As", 0.1145, 0.8836, 0.0439], ["As", 0.3589, 0.6206, 0.0432], ["As", 0.6169, 0.3708, 0.0516], ["As", 0.8794, 0.1303, 0.0462], ["As", 0.6236, 0.8658, 0.0454], ["As", 0.8725, 0.6276, 0.0483], ["Al", 0.004, 0.2473, 0.9936], ["Ga", 0.1948, 0.0349, 0.9924], ["Al", 0.9815, 0.7598, 0.9992], ["Ga", 0.2617, 0.4688, 0.9898], ["Al", 0.4843, 0.278, 0.9966], ["Ga", 0.7817, 0.9699, 0.0068], ["Al", 0.51, 0.7172, 0.9995], ["Ga", 0.7238, 0.5173, 0.0094], ["Zr", 0.2383, 0.3678, 0.8684], ["O", 0.9782, 0.0016, 0.9022], ["O", 0.4516, 0.8136, 0.9622], ["O", 0.7423, 0.0861, 0.7774], ["O", 0.2178, 0.3919, 0.6948], ["Zr", 0.3581, 0.8375, 0.5617], ["O", 0.5463, 0.9017, 0.7923], ["O", 0.3329, 0.0035, 0.7701], ["Zr", 0.2847, 0.0685, 0.7057], ["O", 0.9698, 0.5731, 0.7891], ["Zr", 0.9157, 0.9827, 0.7865], ["O", 0.4702, 0.0629, 0.9325], ["Zr", 0.6374, 0.7973, 0.8436], ["O", 0.8069, 0.4594, 0.6399], ["O", 0.9807, 0.5126, 0.6947], ["O", 0.3487, 0.2406, 0.8147], ["O", 0.7797, 0.7912, 0.5187], ["O", 0.0926, 0.1439, 0.9672], ["O", 0.5172, 0.6923, 0.7289], ["O", 0.6336, 0.6002, 0.6635], ["Zr", 0.1324, 0.6259, 0.5625], ["Zr", 0.553, 0.4662, 0.9307], ["Al", 0.4854, 0.2815, 0.8368], ["Zr", 0.009, 0.6751, 0.7315], ["O", 0.6163, 0.0711, 0.6873], ["O", 0.7383, 0.5085, 0.7426], ["O", 0.7599, 0.7317, 0.8871], ["O", 0.3516, 0.901, 0.4953], ["O", 0.6591, 0.9456, 0.8854], ["O", 0.2262, 0.5451, 0.8547], ["O", 0.1926, 0.4642, 0.9319], ["O", 0.917, 0.1455, 0.8283], ["O", 0.3859, 0.4832, 0.7694], ["O", 0.5803, 0.2728, 0.9502], ["O", 0.7737, 0.8655, 0.7486], ["Zr", 0.1432, 0.8651, 0.6375], ["O", 0.7497, 0.4591, 0.9531], ["O", 0.7385, 0.68, 0.7989], ["Zr", 0.3526, 0.6402, 0.7456], ["O", 0.4118, 0.2217, 0.7239], ["O", 0.6869, 0.2769, 0.518], ["O", 0.9325, 0.2345, 0.6724], ["O", 0.0477, 0.5311, 0.6142], ["O", 0.6217, 0.3998, 0.5871], ["O", 0.9621, 0.3049, 0.7484], ["O", 0.1717, 0.3704, 0.8023], ["Zr", 0.1092, 0.6199, 0.9065], ["O", 0.7566, 0.0357, 0.9512], ["O", 0.9883, 0.7376, 0.5832], ["O", 0.5336, 0.8305, 0.5336], ["O", 0.2393, 0.7553, 0.8918], ["Zr", 0.8243, 0.8976, 0.9082], ["O", 0.6737, 0.3261, 0.6837], ["O", 0.2594, 0.5139, 0.5981], ["O", 0.2397, 0.7502, 0.6035], ["O", 0.8733, 0.8502, 0.9744], ["O", 0.9794, 0.0468, 0.7326], ["Zr", 0.4957, 0.7143, 0.656], ["O", 0.4786, 0.867, 0.6174], ["O", 0.2589, 0.9765, 0.5859], ["O", 0.5784, 0.1388, 0.6085], ["O", 0.178, 0.1766, 0.7495], ["Zr", 0.1762, 0.5409, 0.6647], ["O", 0.3759, 0.2651, 0.5747], ["O", 0.4957, 0.6325, 0.5914], ["O", 0.7947, 0.0231, 0.6023], ["O", 0.0674, 0.675, 0.9645], ["O", 0.9421, 0.3046, 0.9449], ["Zr", 0.4218, 0.4586, 0.5845], ["Zr", 0.7858, 0.3989, 0.5575], ["Al", 0.6399, 0.4472, 0.6452], ["O", 0.9567, 0.973, 0.5211], ["Al", 0.3916, 0.8952, 0.8092], ["O", 0.3427, 0.6329, 0.6758], ["O", 0.5228, 0.0733, 0.5179], ["O", 0.7248, 0.8071, 0.6034], ["Zr", 0.2516, 0.1483, 0.6018], ["O", 0.4197, 0.3729, 0.8777], ["O", 0.2549, 0.7135, 0.5232], ["Zr", 0.9933, 0.1827, 0.8948], ["Zr", 0.224, 0.1032, 0.812], ["O", 0.4608, 0.8206, 0.8638], ["O", 0.9817, 0.7972, 0.7795], ["O", 0.9441, 0.5639, 0.8808], ["O", 0.0127, 0.7774, 0.8799], ["O", 0.3013, 0.9708, 0.8524], ["O", 0.816, 0.3907, 0.8222], ["O", 0.0068, 0.9616, 0.6149], ["O", 0.0871, 0.9861, 0.8208], ["Zr", 0.6367, 0.9637, 0.6294], ["Zr", 0.9959, 0.4024, 0.8022], ["O", 0.5928, 0.3377, 0.7996], ["O", 0.5943, 0.5962, 0.9821], ["Zr", 0.8406, 0.4167, 0.9], ["Zr", 0.6529, 0.7007, 0.5559], ["Zr", 0.6275, 0.1214, 0.9173], ["O", 0.3745, 0.1197, 0.6516], ["O", 0.4599, 0.4452, 0.5201], ["Zr", 0.6589, 0.5009, 0.8073], ["O", 0.853, 0.6986, 0.6906], ["Zr", 0.5219, 0.2255, 0.6696], ["Zr", 0.6434, 0.97, 0.7422], ["O", 0.1437, 0.1268, 0.6676], ["O", 0.1752, 0.6119, 0.733], ["Zr", 0.8476, 0.3855, 0.6996], ["O", 0.8635, 0.2677, 0.5833], ["O", 0.1345, 0.1335, 0.4861], ["O", 0.8641, 0.3975, 0.4929], ["O", 0.2507, 0.9048, 0.6867], ["Zr", 0.7476, 0.218, 0.8234], ["O", 0.1686, 0.1869, 0.8721], ["O", 0.0578, 0.5462, 0.5139], ["O", 0.6329, 0.6161, 0.4932], ["O", 0.095, 0.1966, 0.5853], ["O", 0.3318, 0.753, 0.7966], ["Zr", 0.9001, 0.7056, 0.8331], ["Zr", 0.9499, 0.1426, 0.615], ["O", 0.2238, 0.9596, 0.9379], ["Zr", 0.7037, 0.6908, 0.7248], ["O", 0.8298, 0.8827, 0.8368], ["Zr", 0.1308, 0.9108, 0.8809], ["Zr", 0.5438, 0.2148, 0.5509], ["O", 0.6653, 0.4629, 0.8763], ["Zr", 0.8814, 0.8839, 0.5677], ["O", 0.4794, 0.3964, 0.6472], ["O", 0.5384, 0.6264, 0.8278], ["O", 0.0716, 0.7199, 0.6683], ["O", 0.7901, 0.2306, 0.8896], ["Zr", 0.9006, 0.6177, 0.6305], ["Zr", 0.3738, 0.6517, 0.8589], ["Al", 0.0377, 0.1805, 0.7139], ["O", 0.4468, 0.5937, 0.9129], ["O", 0.6219, 0.8439, 0.6847], ["O", 0.5852, 0.1704, 0.8539], ["O", 0.4064, 0.3993, 0.9753], ["O", 0.7922, 0.5825, 0.5725], ["Zr", 0.3918, 0.9154, 0.9179], ["O", 0.0155, 0.3525, 0.8669], ["Zr", 0.2953, 0.3404, 0.7504]]}, "structure_after_r2scan": {"lattice_angstrom": [[11.347, 0.0, 0.0], [0.0, 11.347, 0.0], [0.0, 0.0, 30.402]], "sites_fractional": [["Al", 0.0381, 0.0349, 0.4783], ["Ga", 0.2339, 0.2117, 0.4513], ["Al", 0.9877, 0.4819, 0.4699], ["Ga", 0.2748, 0.7745, 0.4639], ["Al", 0.5146, 0.9305, 0.4892], ["Ga", 0.7757, 0.2844, 0.4621], ["Al", 0.5316, 0.5253, 0.4702], ["Ga", 0.7513, 0.7312, 0.4619], ["As", 0.1264, 0.3759, 0.4207], ["As", 0.3972, 0.1113, 0.4218], ["As", 0.1233, 0.8839, 0.4245], ["As", 0.3854, 0.6283, 0.4218], ["As", 0.6249, 0.3822, 0.4192], ["As", 0.8876, 0.129, 0.4257], ["As", 0.6298, 0.8739, 0.4232], ["As", 0.889, 0.6199, 0.419], ["Al", 0.0008, 0.2508, 0.3733], ["Ga", 0.2547, 0.003, 0.3749], ["Al", 0.0062, 0.756, 0.3744], ["Ga", 0.2548, 0.5036, 0.3745], ["Al", 0.4988, 0.2498, 0.3739], ["Ga", 0.7548, 0.0053, 0.3765], ["Al", 0.504, 0.7535, 0.3737], ["Ga", 0.7528, 0.503, 0.3726], ["As", 0.1246, 0.125, 0.3266], ["As", 0.3754, 0.375, 0.3266], ["As", 0.1246, 0.625, 0.3266], ["As", 0.3754, 0.875, 0.3266], ["As", 0.6246, 0.125, 0.3266], ["As", 0.8754, 0.375, 0.3266], ["As", 0.6246, 0.625, 0.3266], ["As", 0.8754, 0.875, 0.3266], ["Al", 0.0, 0.0, 0.2799], ["Ga", 0.25, 0.25, 0.2799], ["Al", 0.0, 0.5, 0.2799], ["Ga", 0.25, 0.75, 0.2799], ["Al", 0.5, 0.0, 0.2799], ["Ga", 0.75, 0.25, 0.2799], ["Al", 0.5, 0.5, 0.2799], ["Ga", 0.75, 0.75, 0.2799], ["As", 0.1246, 0.375, 0.2333], ["As", 0.3754, 0.125, 0.2333], ["As", 0.1246, 0.875, 0.2333], ["As", 0.3754, 0.625, 0.2333], ["As", 0.6246, 0.375, 0.2333], ["As", 0.8754, 0.125, 0.2333], ["As", 0.6246, 0.875, 0.2333], ["As", 0.8754, 0.625, 0.2333], ["Al", 0.0, 0.25, 0.1866], ["Ga", 0.25, 0.0, 0.1866], ["Al", 0.0, 0.75, 0.1866], ["Ga", 0.25, 0.5, 0.1866], ["Al", 0.5, 0.25, 0.1866], ["Ga", 0.75, 0.0, 0.1866], ["Al", 0.5, 0.75, 0.1866], ["Ga", 0.75, 0.5, 0.1866], ["As", 0.1246, 0.125, 0.14], ["As", 0.3754, 0.375, 0.14], ["As", 0.1246, 0.625, 0.14], ["As", 0.3754, 0.875, 0.14], ["As", 0.6246, 0.125, 0.14], ["As", 0.8754, 0.375, 0.14], ["As", 0.6246, 0.625, 0.14], ["As", 0.8754, 0.875, 0.14], ["Al", 0.0009, 0.0008, 0.0934], ["Ga", 0.2514, 0.247, 0.0905], ["Al", 0.0031, 0.4969, 0.0923], ["Ga", 0.2475, 0.7517, 0.0906], ["Al", 0.4972, 0.9996, 0.0893], ["Ga", 0.7508, 0.2469, 0.0945], ["Al", 0.4928, 0.5021, 0.0931], ["Ga", 0.7489, 0.7505, 0.0951], ["As", 0.1219, 0.3697, 0.042], ["As", 0.3657, 0.1214, 0.0369], ["As", 0.1166, 0.8785, 0.0432], ["As", 0.3594, 0.6153, 0.0435], ["As", 0.6177, 0.367, 0.0512], ["As", 0.8784, 0.1258, 0.0464], ["As", 0.6233, 0.8624, 0.045], ["As", 0.8733, 0.6242, 0.0489], ["Al", 0.0037, 0.2396, 0.9944], ["Ga", 0.1952, 0.0284, 0.9908], ["Al", 0.9834, 0.7521, 0.9994], ["Ga", 0.2637, 0.4633, 0.9908], ["Al", 0.4846, 0.2714, 0.9972], ["Ga", 0.784, 0.9633, 0.0071], ["Al", 0.5097, 0.7132, 0.0001], ["Ga", 0.7256, 0.514, 0.0098], ["Zr", 0.233, 0.3608, 0.8735], ["O", 0.9788, 0.989, 0.9021], ["O", 0.445, 0.8051, 0.9627], ["O", 0.7349, 0.0775, 0.7783], ["O", 0.2185, 0.3898, 0.6954], ["Zr", 0.3701, 0.8206, 0.5591], ["O", 0.5368, 0.8983, 0.7922], ["O", 0.3161, 0.993, 0.7647], ["Zr", 0.2647, 0.0753, 0.6989], ["O", 0.9721, 0.5646, 0.7889], ["Zr", 0.913, 0.9715, 0.7892], ["O", 0.4731, 0.0531, 0.9339], ["Zr", 0.6367, 0.7907, 0.8436], ["O", 0.8083, 0.4523, 0.6394], ["O", 0.9792, 0.5066, 0.694], ["O", 0.356, 0.2186, 0.8076], ["O", 0.7915, 0.7882, 0.5181], ["O", 0.0912, 0.1375, 0.966], ["O", 0.5207, 0.6885, 0.7277], ["O", 0.6349, 0.5915, 0.6619], ["Zr", 0.1404, 0.6185, 0.5613], ["Zr", 0.5578, 0.4599, 0.9333], ["Al", 0.4819, 0.2658, 0.8353], ["Zr", 0.0126, 0.6649, 0.7315], ["O", 0.6006, 0.0629, 0.6876], ["O", 0.7348, 0.5002, 0.743], ["O", 0.7562, 0.7223, 0.8874], ["O", 0.3638, 0.8924, 0.4933], ["O", 0.6593, 0.9381, 0.8854], ["O", 0.2252, 0.5379, 0.8564], ["O", 0.1904, 0.453, 0.9328], ["O", 0.9136, 0.1324, 0.8298], ["O", 0.3881, 0.4721, 0.7676], ["O", 0.5809, 0.2658, 0.9508], ["O", 0.7631, 0.8539, 0.751], ["Zr", 0.1461, 0.8513, 0.6326], ["O", 0.7521, 0.4554, 0.9536], ["O", 0.7387, 0.6677, 0.7997], ["Zr", 0.3577, 0.6307, 0.7451], ["O", 0.3976, 0.2125, 0.718], ["O", 0.7062, 0.2675, 0.5179], ["O", 0.9147, 0.2292, 0.6755], ["O", 0.054, 0.5253, 0.6136], ["O", 0.6312, 0.3927, 0.5838], ["O", 0.9546, 0.3016, 0.751], ["O", 0.1729, 0.3615, 0.8051], ["Zr", 0.1088, 0.6144, 0.9062], ["O", 0.7585, 0.0272, 0.9512], ["O", 0.0001, 0.7373, 0.584], ["O", 0.5446, 0.8215, 0.5316], ["O", 0.2396, 0.7482, 0.8916], ["Zr", 0.8231, 0.8874, 0.909], ["O", 0.6662, 0.3199, 0.6817], ["O", 0.2662, 0.5047, 0.5949], ["O", 0.2506, 0.7362, 0.6023], ["O", 0.874, 0.8419, 0.9747], ["O", 0.9592, 0.0418, 0.7352], ["Zr", 0.5014, 0.7083, 0.6546], ["O", 0.4873, 0.8606, 0.6158], ["O", 0.2679, 0.9587, 0.5787], ["O", 0.5765, 0.1284, 0.6086], ["O", 0.167, 0.174, 0.7504], ["Zr", 0.1848, 0.5355, 0.6633], ["O", 0.3957, 0.2637, 0.5607], ["O", 0.5016, 0.6304, 0.5891], ["O", 0.8027, 0.0198, 0.6054], ["O", 0.0685, 0.6664, 0.9647], ["O", 0.9395, 0.2947, 0.9459], ["Zr", 0.4291, 0.4558, 0.5787], ["Zr", 0.8019, 0.3919, 0.5583], ["Al", 0.6402, 0.4392, 0.6425], ["O", 0.9609, 0.9762, 0.5215], ["Al", 0.3816, 0.891, 0.8033], ["O", 0.3489, 0.6261, 0.6752], ["O", 0.5386, 0.0633, 0.5168], ["O", 0.7323, 0.8037, 0.6014], ["Zr", 0.2718, 0.1364, 0.5805], ["O", 0.409, 0.3514, 0.8759], ["O", 0.2586, 0.7079, 0.5207], ["Zr", 0.9928, 0.1713, 0.8967], ["Zr", 0.2213, 0.0959, 0.8098], ["O", 0.4662, 0.8051, 0.867], ["O", 0.9778, 0.7872, 0.7792], ["O", 0.9446, 0.5528, 0.8796], ["O", 0.0146, 0.7666, 0.8788], ["O", 0.3047, 0.9608, 0.8496], ["O", 0.8154, 0.3824, 0.8233], ["O", 0.0168, 0.9592, 0.6125], ["O", 0.0861, 0.9751, 0.8203], ["Zr", 0.6426, 0.9575, 0.6299], ["Zr", 0.9966, 0.3958, 0.8047], ["O", 0.5918, 0.3267, 0.8], ["O", 0.5959, 0.5935, 0.9819], ["Zr", 0.8397, 0.4056, 0.9005], ["Zr", 0.6651, 0.6944, 0.5541], ["Zr", 0.6285, 0.1142, 0.918], ["O", 0.3469, 0.1367, 0.6413], ["O", 0.4636, 0.4647, 0.5156], ["Zr", 0.6564, 0.49, 0.808], ["O", 0.8552, 0.6926, 0.6907], ["Zr", 0.5135, 0.2197, 0.6666], ["Zr", 0.6366, 0.9648, 0.7426], ["O", 0.1089, 0.1207, 0.6732], ["O", 0.1803, 0.6069, 0.7325], ["Zr", 0.8407, 0.3818, 0.7002], ["O", 0.887, 0.2646, 0.5842], ["O", 0.1551, 0.1279, 0.4927], ["O", 0.8734, 0.3974, 0.4926], ["O", 0.2512, 0.9106, 0.6787], ["Zr", 0.7467, 0.2086, 0.8239], ["O", 0.1671, 0.1765, 0.8714], ["O", 0.0652, 0.5442, 0.5122], ["O", 0.6459, 0.6177, 0.4901], ["O", 0.117, 0.1904, 0.5893], ["O", 0.3331, 0.7436, 0.796], ["Zr", 0.8986, 0.6944, 0.833], ["Zr", 0.9673, 0.1391, 0.6198], ["O", 0.225, 0.9542, 0.9362], ["Zr", 0.7054, 0.6851, 0.7255], ["O", 0.8262, 0.8708, 0.8376], ["Zr", 0.1321, 0.9019, 0.8799], ["Zr", 0.5648, 0.2043, 0.5495], ["O", 0.6626, 0.4514, 0.8772], ["Zr", 0.8884, 0.8842, 0.568], ["O", 0.4806, 0.3885, 0.6414], ["O", 0.5355, 0.6144, 0.8262], ["O", 0.0769, 0.7105, 0.6678], ["O", 0.7895, 0.2211, 0.8902], ["Zr", 0.9081, 0.6106, 0.6314], ["Zr", 0.3752, 0.6439, 0.8592], ["Al", 0.0185, 0.1759, 0.7184], ["O", 0.4445, 0.576, 0.9119], ["O", 0.6288, 0.8369, 0.6833], ["O", 0.5854, 0.1611, 0.8546], ["O", 0.4068, 0.3923, 0.9755], ["O", 0.8039, 0.5767, 0.5721], ["Zr", 0.3941, 0.9072, 0.9173], ["O", 0.0116, 0.3401, 0.8686], ["Zr", 0.2914, 0.3319, 0.7514]]}, "definitions": "The barrier for holes is the channel's valence edge less the insulator's, and that for electrons is the insulator's conduction edge less the channel's. By our own rule, the glass's valence edge passes over one filled level for every 20 anions, which in oxides usually puts it 0.2 to 0.7 eV under the highest, and with nitrogen can put it further. Its conduction edge passes over up to as many empty levels that are spread over fewer than ten atoms.", "run_times": ["r²SCAN and HSE06 on the channel's crystal in our DFT code (8 atoms): 41 s on 16 vCPUs (AMD EPYC).", "melt, quench and vibrations of the glass with PET-MAD, 6 runs (103 atoms): 2,084 to 2,220 s each on 4 vCPUs (AMD EPYC).", "r²SCAN relaxation of the glass in our DFT code, 6 runs (103 atoms): 127 to 911 s each on 16 vCPUs (AMD EPYC, Intel Xeon).", "levels of the glass in our DFT code, once with HSE06 and twice with dielectric-dependent PBE0, 6 runs (103 atoms): 203 to 425 s each on 16 vCPUs (AMD EPYC, Intel Xeon).", "melt and quench of the insulator on the channel with PET-MAD, 10 runs (227 atoms): 588 to 1,374 s each on 16 vCPUs (AMD EPYC, Intel Xeon).", "r²SCAN relaxation of the stack in our DFT code, 10 runs (227 atoms): 173 to 424 s each on 16 vCPUs (AMD EPYC, Intel Xeon)."]}